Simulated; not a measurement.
{"formula": "Cu2ZnSiSe4", "space_group": "Pmn2_1", "property": "point defect", "of": {"defect": "P on Si's site"}, "method": {"name": "r²SCAN supercell at one k-point, searched from several starting structures in PBEsol, corrected for its size, and set against HSE06's band edges, with the energies of the states that are stable or nearly so from a larger supercell of 160 atoms", "program": "VASP 6.6.1, with our DFT code for the band edges and the permittivity, and pydefect 0.10.1 for the correction", "known_error": "Twenty donors' levels were 0.15 eV from measured ones on average, but the seven deeper than 0.1 eV were 0.4 off and the worst 1.4; formation energies were 0.5 eV off for Schottky and Frenkel pairs, nearly all in halides, and a like calculation of neutral oxygen vacancies was 0.8 eV off; those tests had no larger supercell."}, "notes": ["Charges from +1 to −1 were calculated, in a supercell of 64 atoms whose images lie 12.1 Å apart. There, at one mean-value k-point, away from Γ, VASP relaxed eleven defect structures with PBEsol, and then, with r²SCAN, the best at each charge that the defect held. A relaxation stops, often at its first step in the second functional, once it is predicted to gain under 4 meV more in the first or 8 meV in the second, and that gain is counted. One that runs out of steps may have up to 50 meV left. The size correction (after Kumagai and Oba) uses a static permittivity of 9.5 to 10.4 by axis.", "Only the nearest neighbours are listed, so longer bonds may be left out.", "The remaining notes are on the crystal's structure and ground state.", "r²SCAN puts Cu's and Ag's filled d levels too high, so such a compound's gap is typically 0.6 to 1.1 eV too narrow, and can close."], "caution": "Some of these results are doubtful; see the notes after them.", "structure": {"cell": {"a": 7.738, "b": 6.772, "c": 6.452}, "sites": [["Cu", "4b", 0.2478, 0.1732, 0], ["Zn", "2a", 0, 0.3484, 0.4898], ["Si", "2a", 0, 0.6687, 0.9899], ["Se", "2a", 0, 0.3493, 0.8726], ["Se", "2a", 0, 0.6813, 0.3471], ["Se", "4b", 0.2399, 0.8369, 0.8703]], "relaxed_in": "r²SCAN", "starting_structure": "a calculated one from the Materials Project"}, "values": {"host_band_gap_eV": 1.68, "stable_charges": [1, 0, -1], "transition_levels": [{"charges": "+1/0", "above_valence_band_eV": 0.85, "below_conduction_band_eV": 0.83}, {"charges": "0/-1", "above_valence_band_eV": 1.23, "below_conduction_band_eV": 0.45}], "formation_energy_with_fermi_level_at_valence_band_top_eV": {"+1": 1.27, "0": 2.12, "-1": 3.35}, "formation_energy_with_fermi_level_in_mid_gap_eV": 2.11, "growth_for_these_energies": {"favours_the_defect": "most", "chemical_potentials_from_elements_at_0_K_eV": {"P": -0.33, "Si": -0.33}, "in_equilibrium_with": ["solid ZnSe from the Materials Project", "solid Cu₃SiSe₄ from OQMD", "solid SiSe₂ (structure by analogy)", "solid Cu₂P from Alexandria"]}, "unpaired_electrons": {"+1": 0, "0": 1, "-1": 0}, "capture_of_a_carrier": {"charge_before": 0, "captures": "hole", "zero_phonon_line_eV": 0.85, "relaxation_energy_eV": 0.24, "mean_phonon_energy_meV": 21, "huang_rhys_factor": 11.7, "classical_barrier_to_nonradiative_capture_eV": 0.38, "emission_peak_if_radiative_eV": 0.61, "emission_width_at_300_K_eV": 0.27}}, "ground_state": {"method": "r²SCAN", "program": "our DFT code", "energy_above_hull_meV_per_atom": 4, "magnetic_order": "none"}, "notes_on_the_results": {"notes": ["Aligned by the mean electrostatic potential, HSE06's valence-band top lies 0.59 eV below r²SCAN's, and its conduction-band bottom 0.16 eV above r²SCAN's, whose gap is 0.92 eV with the supercell's settings. Unless it is said below, a deep level stays put while those edges move, so its depth changes by that edge's shift.", "With r²SCAN, VASP also relaxed the states that are stable or nearly so in a larger supercell, of 160 atoms whose images lie 15.5 Å apart, and corrected them likewise. That changed their energies by −0.01 eV at +1, +0.03 eV at 0 and +0.09 eV at −1. The results include those changes, while the structures, the relaxation that follows a capture and any other state's energy are the first cell's. Counting from the valence-band top, the first cell alone gave (+1/0) at 0.81 eV; (0/−1) at 1.17 eV.", "At a charge of +1, it has 4 Se at 2.26 to 2.30 Å, where Si had 4 Se at 2.30 Å. At a charge of 0, with one unpaired electron and 68% of the atoms' spin on four Se and one P, it has 4 Se at 2.33 to 2.42 Å, where Si had 4 Se at 2.30 Å. At a charge of −1, it has 4 Se at 2.40 to 2.55 Å, where Si had 4 Se at 2.30 Å.", "These energies put the crystal 4 meV per atom above its competing phases of other formulas, which is within the functional's error, so it is taken as level with them, which narrows the chemical potentials' range or fixes them.", "At a charge of 0 the defect can capture a hole from the valence-band top, which frees 0.85 eV. The atoms then move, by 2.4 amu^½ Å in mass-weighted distance, and give 0.24 eV to phonons, so the emission peaks at 0.61 eV. Of that relaxation, 0.03 eV is the correction for the cell's size, mostly for the ions' polarisation beyond it. The motion and its forces are only those within the cell. By the forces that set off that motion, the phonons' mean energy is 21 meV, and so the Huang–Rhys factor is 12. That makes the band 0.17 eV wide at half its height in the cold, and 0.27 eV at 300 K. The two states' parabolas cross 0.38 eV up, which is the classical barrier to capture without light. Any error in HSE06's gap passes into these energies. Stiff modes rule the phonons' mean energy, so the Huang–Rhys factor is a lower bound. In our tests in GaN, this method's emission peaks were 0.15 to 0.9 eV too low.", "Another form of this crystal is 4 meV per atom lower, so this one may be unstable to a distortion that this supercell can't hold."]}, "run_times": {"this_property": ["Our DFT code, r²SCAN single point (16 atoms, 36 k-points): 20 s on 4 vCPUs (AMD EPYC).", "Our DFT code, HSE06 single point with band energies (16 atoms, 54 k-points, bands at 3 k-points): 4.3 min on 16 vCPUs (AMD EPYC).", "Our DFT code, r²SCAN single point with band energies (16 atoms, 54 k-points, bands at 4 k-points): 31 s on 4 vCPUs (Intel Xeon).", "Our DFT code, r²SCAN DFPT Γ-point phonons, permittivity and Born charges with their ground state (16 atoms, 72 k-points, further k-points of its own for the field's response): 24 min on 4 vCPUs (Intel Xeon Platinum 8259CL).", "pydefect, finite-size charge corrections, 14 runs: 2 to 3 s each on 4 vCPUs, summing to 32 s.", "Its runs, timed or not, include those on the perfect crystal, and any on an element, but not those behind its hull of competing phases."]}}